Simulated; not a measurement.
{"formula": "Rb3H3P2O8", "space_group": "C2/m", "property": "refractive index and optical absorption", "method": {"name": "r²SCAN by independent particles, moved to HSE06's gap, without excitons, local fields, phonons or spin–orbit coupling", "program": "dft", "known_error": "In our tests on 54 crystals with direct gaps over 1.2 eV, it missed the refractive index measured below the gap by 3% on average, while Abbe numbers were about a quarter too high, and absorption near the edge was often only half the measured."}, "notes": ["The onsets share the error of HSE06's gap. In our tests on 19 crystals other than halides to which it gave over 6 eV, HSE06 missed the measured gap, mostly an edge of absorption, by 0.65 eV on average, and was usually too narrow.", "The remaining notes are on the crystal's structure and ground state.", "The gap in r²SCAN is typically 20 to 30% too narrow, by our tests."], "values": {"refractive_index_at_long_wavelengths": 1.54, "electronic_permittivity": 2.37, "refractive_index_at_589_nm": 1.55, "refractive_index_at_589_nm_by_polarisation": {"along b": 1.53, "at 34° from a": 1.54, "at 16° from c": 1.58}, "birefringence_at_long_wavelengths": 0.053, "birefringence_at_589_nm": 0.054, "abbe_number": 84, "onset_of_direct_absorption_at_1_per_μm_eV": 8.12, "onset_above_band_gap_eV": 1.19, "onset_of_direct_absorption_at_10_per_μm_eV": 8.85, "direct_absorption_at_589_nm_per_μm": 0, "efficiency_of_an_ideal_solar_cell_0.5_μm_thick_by_direct_absorption_percent": 0.0}, "structure": {"cell": {"a": 10.696, "b": 6.048, "c": 7.448, "beta": 108.81}, "sites": [["Rb", "2a", 0, 0, 0], ["Rb", "4i", 0.2361, 0, 0.6398], ["H", "2b", 0, 0.5, 0], ["H", "4h", 0, 0.2888, 0.5], ["P", "4i", 0.4022, 0, 0.2383], ["O", "4i", 0.2683, 0, 0.2642], ["O", "4i", 0.3952, 0, 0.0273], ["O", "8j", 0.0155, 0.291, 0.668]], "relaxed_in": "r²SCAN", "starting_structure": "a calculated one from the Open Quantum Materials Database"}, "ground_state": {"method": "r²SCAN", "program": "dft", "energy_above_hull_meV_per_atom": 0, "magnetic_order": "none"}, "notes_on_the_results": {"notes": ["Every transition is moved up by 1.08 eV, which makes the least direct gap 6.97 eV, as in HSE06. The band gap in HSE06 is 6.92 eV, and without phonons nothing is absorbed between the two.", "The transition across r²SCAN's least direct gap, at Γ, is weak: its Kane energy 2|p|²/m is 0.07 eV, as a mean over polarisations. That is summed over the 2 transitions within about 0.03 eV of the lowest. The first transition at that point whose mean Kane energy is 1 eV or more lies 1.25 eV higher.", "Direct absorption that is under 1 per μm, but can still matter in a thick piece, begins at the least direct gap of 6.97 eV.", "Some polarisation reaches 1 per μm at 7.96 eV, and at 8.23 eV all of them do, a spread of 0.27 eV. The first polarisation lies at 14° from c and the last nearly perpendicular to the bc plane, 80° apart.", "Up to 14 eV, the mean ε₂, smoothed by 0.1 eV, has a peak of 2.1 at 11.6 eV."]}, "run_times": {"this_property": ["HSE06 single point with band energies (16 atoms, 3×3×3 k-mesh, bands at 6 k-points): 15 s on 16 vCPUs (Intel Xeon).", "r²SCAN single point with independent-particle optics (16 atoms, 72 k-points, 36-point k-mesh for the optics, 97 bands, k·p interpolation between the k-points): 55 s on 4 vCPUs (Intel Xeon).", "r²SCAN single point with independent-particle optics (16 atoms, 72 k-points, 1 k-point for the optics, 34 empty bands): 21 s on 4 vCPUs (Intel Xeon).", "Together these used 9.1 vCPU-minutes."]}}